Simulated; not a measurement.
{"formula": "Ba2LaNpO6", "space_group": "P2_1/c", "property": "magnetic ground state among collinear orders", "method": {"name": "r²SCAN", "program": "dft", "known_error": "On compounds of Ce, Yb and the actinides in our tests, it told rightly whether a magnet has a net moment or is an antiferromagnet in 29 of 41, and gave moments to 30 of 43 that have no magnetic order."}, "notes": ["The moments are spins alone, and a site's is that within a sphere whose radius is about 0.4 of its atom's shortest bond.", "A label such as O2 counts that element's sites, in the structure's order.", "The values with spin–orbit coupling rest on a further run, with no atom moved and the spins started along c. All the others leave it out. A small change in an actinide's spin doesn't show that the coupling matters little.", "A partly filled 5f shell has several states in r²SCAN, and a calculation can end in one that is up to 0.1 eV per atom above the lowest, with another gap and another ranking of the magnetic orders.", "The moments on neptunium are the spins alone, without the orbital moment, which opposes the spin and is usually as large or larger. The real moments on neptunium, and their order, may be quite different, or they may vanish.", "r²SCAN puts the filled 5f levels of neptunium too high and the empty ones too low, so the real gap may be much wider than r²SCAN's, as it was by 1.5 to 2 eV in our tests of three dioxides.", "With spin–orbit coupling a gap in r²SCAN is usually too narrow, so it needn't be nearer the real one than the gap without."], "caution": "Some of these results are doubtful; see the notes after them.", "values": {"magnetic_order": "antiferromagnetic", "kind_of_order_is_decided_in_this_method": true, "net_moment_μB_per_formula_unit": 0.0, "site_moments_μB": {"Np": [1.83, -1.83], "O2": [0.04, -0.04], "O3": [0.04, -0.04]}, "with_spin_orbit": {"sizes_of_spin_moments_μB": {"Np": 1.69}}, "without_it_on_the_same_k_points": {"sizes_of_spin_moments_μB": {"Np": 1.83}}, "list_of_orders": [{"order": "the ground state's order (spins opposed in all of the Np–Np pairs at 6.26 Å and 1/4 at 6.29 Å)", "energy_meV_per_magnetic_atom": -0.7}, {"order": "spins opposed in none of the Np–Np pairs at 6.26 Å and 3/4 at 6.29 Å", "energy_meV_per_magnetic_atom": -0.6}, {"order": "spins opposed in half of the Np–Np pairs at 6.26 Å and half at 6.29 Å", "energy_meV_per_magnetic_atom": -0.5}, {"order": "spins opposed in half of the Np–Np pairs at 6.26 Å and 1/4 at 6.29 Å", "energy_meV_per_magnetic_atom": -0.3}, {"order": "parallel spins", "energy_meV_per_magnetic_atom": 0}]}, "structure": {"cell": {"a": 6.279, "b": 6.281, "c": 10.821, "beta": 124.98}, "sites": [["Ba", "4e", 0.2558, 0.0289, 0.7501], ["La", "2a", 0, 0, 0], ["Np", "2d", 0.5, 0, 0.5], ["O", "4e", 0.1791, 0.0246, 0.2643], ["O", "4e", 0.27, 0.6983, 0.0411], ["O", "4e", 0.3476, 0.2276, 0.0466]], "relaxed_in": "r²SCAN", "starting_structure": "a calculated one from the Alexandria database"}, "ground_state": {"method": "r²SCAN", "program": "dft", "energy_above_hull_meV_per_atom": 0}, "notes_on_the_results": {"notes": ["By their coarse meshes of k-points, the list's energies can be several meV off.", "The lowest orders that were compared lie within 1 meV per magnetic atom of each other, so in this method the crystal would order only below about 10 K, if at all, unless other pairs of spins couple more strongly.", "Spins are opposed in all of the Np–Np pairs at 6.26 Å and in 1/4 at 6.29 Å. The spins form alternating (1 0 −2) layers, 5.1 Å apart. With its spins parallel, the net moment is 2.00 μB per formula unit, which counts the spin outside the spheres too.", "This is the lowest state found from nine collinear starts. The list's distances and energies, per Np, are from rougher runs with fewer k-points, on the structure relaxed from parallel spins. With the full k-points, and relaxed only where that promised a gain, this state lies 0.7 meV per Np below parallel spins. Relaxing this order promised next to no gain, so its structure is the one to which the parallel start relaxed. The list leaves out further states, from −0.2 up.", "The ground state's band edges weren't searched for again with spin–orbit coupling, so its gap with that may be too wide."]}}